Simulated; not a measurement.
{"formula": "VO2", "space_group": "P2_1/c", "property": "a calculation that gave no result", "of": {"calculation": "a swap", "settings": {"elements": "electronegative"}}, "method": {"name": "a swap, for the crystal as relaxed in r²SCAN+U (U = 1 eV on V)", "program": "dft"}, "notes": ["The remaining notes are on the crystal's structure and ground state.", "r²SCAN+U can choose the wrong magnetic order, or give one to a crystal that really has none.", "A U can give moments to a compound with one d electron that really has none, as it does the metal SrVO₃, and VO₂, whose ions really pair."], "caution": "The crystal's structure or ground state is in some doubt; see the notes after the results.", "structure": {"cell": {"a": 5.362, "b": 4.458, "c": 5.351, "beta": 111.95}, "sites": [["V", "4e", 0.2482, 0.01, 0.2363], ["O", "4e", 0.1021, 0.7019, 0.4053], ["O", "4e", 0.4018, 0.2006, 0.6085]], "relaxed_in": "r²SCAN+U (U = 1 eV on V)", "starting_structure": "a measured one from the Crystallography Open Database"}, "ground_state": {"method": "r²SCAN+U", "program": "dft", "energy_above_hull_meV_per_atom": 0, "magnetic_order": "ferromagnetic", "kind_of_order_is_decided_in_this_method": false}, "notes_on_the_results": {"notes": ["The calculation didn't finish.", "The remaining notes are on the crystal's structure and ground state.", "The magnetic order is undecided, since the lowest states are too close to rank with confidence.", "The gap depends on the order: in r²SCAN+U and on the same k-points, another state, with opposed spins and no net moment, has a gap that is 0.41 eV wider."]}, "run_times": {"this_calculation": ["The learned potential PET-OMat, relaxations of a supercell with an antisite pair (96 atoms, 6 defect positions): 53 s on 16 vCPUs (AMD EPYC).", "r²SCAN+U relaxation in a fixed cell, with its SCF unconverged, 3 runs (96 atoms, 16 k-points, spin-polarised): from 47 min to 62 min (both of those: 2 steps) on 16 vCPUs, summing to 2.6 h.", "r²SCAN+U relaxation in a fixed cell, unfinished, 3 runs (96 atoms, 16 k-points, spin-polarised): 5.0 h each on 32 vCPUs, summing to 15 h.", "r²SCAN+U relaxation in a fixed cell, unfinished (96 atoms, 16 k-points, spin-polarised): 5.0 h on 16 vCPUs (Intel Xeon).", "r²SCAN+U relaxation in a fixed cell, 3 runs (96 atoms, 16 k-points, spin-polarised): from 1.8 h (36 steps) to 4.1 h (16 steps) on 16 vCPUs, summing to 10 h.", "r²SCAN+U single point, 4 runs (spin-polarised): from 27 s (12 atoms, 360 k-points) to 21 min (96 atoms, 16 k-points) on 16 vCPUs, summing to 42 min.", "r²SCAN+U single point (12 atoms, 128 k-points, spin-polarised): 33 s on 4 vCPUs (Intel Xeon).", "Together these used 773 vCPU-hours."]}}